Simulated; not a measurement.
{"formula": "Bi2(SeO3)2(SeO4)", "space_group": "C2/c", "property": "quasiparticle band gap", "method": {"name": "G₀W₀ from r²SCAN, without phonons or spin–orbit coupling, but for the values that name the coupling", "program": "dft", "known_error": "In our tests on nine simple compounds of Tl, Pb or Bi, G₀W₀ from r²SCAN was 0.3 eV too wide on average with spin–orbit coupling."}, "notes": ["For the gap with spin–orbit coupling, each band edge is moved as the coupling moves it in r²SCAN.", "Excitons absorb light below this gap: by some tens of meV in a covalent semiconductor, by up to several tenths of an eV in an oxide, and by 1 to 4 eV where molecular ions or separate groups, such as NO₂⁻ or VO₄³⁻, hold them.", "The DFT code gives the quasiparticle levels, and our own scripts extrapolate them in plane waves and k-points and interpolate them onto a denser mesh of k-points.", "Coordinates of k are in the reciprocal axes of the conventional cell."], "caution": "The crystal's structure or ground state is in some doubt; see the notes after the results.", "values": {"band_gap_eV": 5.79, "gap_type": "indirect", "valence_top_at": "near k = (0.33, 0, 0.33)", "conduction_bottom_at": "zone-boundary point k = (1, 0, 0)", "least_direct_gap_eV": 5.87, "least_direct_gap_at": "zone-boundary point k = (1, 0, 0)", "numerical_error_eV": 0.07, "quasiparticle_weight_at_valence_top": 0.77, "quasiparticle_weight_at_conduction_bottom": 0.81, "gap_between_the_same_states_in_r²SCAN_eV": 4.06, "gap_between_the_same_states_with_bare_exchange_eV": 12.6, "band_gap_with_spin_orbit_eV": 5.31, "gap_type_with_spin_orbit": "indirect, but nearly direct", "conduction_bottom_with_spin_orbit_at": "Γ", "least_direct_gap_with_spin_orbit_eV": 5.37}, "structure": {"cell": {"a": 15.994, "b": 7.568, "c": 8.089, "beta": 112.99}, "sites": [["Bi", "8f", 0.18, 0.1536, 0.1505], ["Se", "4e", 0, 0.8911, 0.25], ["Se", "8f", 0.1261, 0.4271, 0.4675], ["O", "8f", 0.0196, 0.2282, 0.9318], ["O", "8f", 0.0927, 0.0121, 0.305], ["O", "8f", 0.1294, 0.3747, 0.2654], ["O", "8f", 0.1914, 0.2711, 0.6112], ["O", "8f", 0.2053, 0.3995, 0.0185]], "relaxed_in": "r²SCAN", "starting_structure": "a measured one from the Crystallography Open Database"}, "ground_state": {"method": "r²SCAN", "program": "dft", "energy_above_hull_meV_per_atom": 0, "band_gap_eV": 4.06, "band_gap_with_spin_orbit_eV": 3.65, "magnetic_order": "none"}, "notes_on_the_results": {"notes": ["On 16 k-points, with the screening and the empty bands cut off at 100 eV, G₀W₀'s gap is an unconverged 5.56 eV. Extrapolating the mesh, from 8 and 16 points, changes that by −0.01 eV. Extrapolating the basis, by runs with harder PAW files and cutoffs of up to 260 eV on a coarser mesh, and by a remainder that is fitted to higher cutoffs in small cells, changes it by +0.23 eV. An edge lies between the mesh's points, where the correction is interpolated. The numerical error is about ±0.07 eV, mostly from the basis.", "The remaining notes are on the crystal's structure and ground state.", "The ground state's band edges weren't searched for again with spin–orbit coupling, so its gap with that may be too wide."]}, "run_times": {"this_property": ["G₀W₀@r²SCAN quasiparticle energies with their ground state, 2 runs (30 atoms): 22 s (1 k-point, 2,323 bands, 165 eV screening cutoff) and 32 s (2×2×2 k-mesh, 1,161 bands, 100 eV screening cutoff) on 16 vCPUs (AMD EPYC).", "G₀W₀@r²SCAN quasiparticle energies with their ground state, 2 runs (30 atoms): 54 s (16 k-points, 1,161 bands, 100 eV screening cutoff) and 59 s (1 k-point, 4,445 bands, 260 eV screening cutoff) on 60 vCPUs (AMD EPYC).", "G₀W₀@r²SCAN quasiparticle energies with their ground state, 2 runs (30 atoms, 1 k-point): 19 s (1,161 bands, 100 eV screening cutoff) and 33 s (1,255 bands, 105 eV screening cutoff) on 4 vCPUs (Intel Xeon).", "r²SCAN single point with band energies, 2 runs (30 atoms, 3×3×3 k-mesh, bands at 2 k-points): 13 to 16 s each on 4 vCPUs (Intel Xeon 6975P-C).", "r²SCAN+SOC single point with band energies (30 atoms, 3×3×3 k-mesh, with a search for the band edges over many further k-points): 29 s on 16 vCPUs (AMD EPYC).", "Together these used 2.3 vCPU-hours."]}}